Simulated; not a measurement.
{"formula": "Ti2Fe5GaB2", "space_group": "P4/mbm", "property": "plasma frequency and Fermi velocity", "method": {"name": "r²SCAN", "program": "The DFT code and BoltzTraP2 26.3.1", "known_error": "In our tests on 28 metals, its plasma frequencies missed the measured ones by 13% in the median and were mostly too high, most of all in the magnets Fe and FeSn, at 1.7 and 2.6 times the measured."}, "notes": ["BoltzTraP2 interpolated the bands from 644 irreducible k-points. The sums over the Fermi surface are at 300 K, without spin–orbit coupling. The plasma frequency is Drude's, unscreened. All electrons are taken to have one mean free path λ, which isn't calculated. Correlations that make electrons heavier are left out.", "These are the figures of the magnetic order that is given, and can change much with that order.", "The remaining notes are on the crystal's structure and ground state.", "r²SCAN puts the magnetic metals Cr, Fe and Co too low in energy beside many of their compounds, so one that has been made can seem unstable, most of all where that element is among its competing phases.", "r²SCAN can give a metal moments that are too large, or that the real one lacks, and can choose the wrong order."], "caution": "The crystal's structure or ground state is in some doubt; see the notes after the results.", "values": {"plasma_frequency_eV": 3.05, "rms_fermi_velocity_1e5_m_per_s": 2.5, "resistivity_times_mean_free_path_1e-16_ohm_m2": 16.0, "lowest_plasma_frequency_eV": 2.03, "highest_plasma_frequency_eV": 4.43, "resistivity_times_mean_free_path_along_best_axis_1e-16_ohm_m2": 8.97, "resistivity_times_mean_free_path_along_worst_axis_1e-16_ohm_m2": 26.1, "spin_polarisation_of_current_percent": 46}, "structure": {"cell": {"a": 8.416, "c": 3.047}, "sites": [["Ti", "4g", 0.1746, 0.6746, 0], ["Fe", "2c", 0, 0.5, 0.5], ["Fe", "8j", 0.0689, 0.2185, 0.5], ["Ga", "2a", 0, 0, 0], ["B", "4g", 0.3785, 0.8785, 0]], "relaxed_in": "r²SCAN", "starting_structure": "a calculated one from the Alexandria database"}, "ground_state": {"method": "r²SCAN", "program": "dft", "energy_above_hull_meV_per_atom": 156, "magnetic_order": "ferrimagnetic", "kind_of_order_is_decided_in_this_method": false}, "notes_on_the_results": {"notes": ["The plasma frequency is 2.03 eV in the ab plane and 4.43 along c, with a root mean square of 3.05.", "The resistivity times λ is 26.1 × 10⁻¹⁶ Ω m² in the ab plane and 8.97 along c, with a harmonic mean of 16.0.", "The mean plasma frequency is 2.61 eV for the majority spin and 1.58 eV for the minority spin, which add in squares. In these sums the two spins have 0.17 and 0.45 states per eV and atom, with root-mean-square velocities of 4.08 and 1.52 × 10⁵ m/s. With one relaxation time, the current's spin polarisation is 46%, in favour of the majority spin.", "The remaining notes are on the crystal's structure and ground state.", "The magnetic order is undecided, since the lowest states are too close to rank with confidence."]}, "run_times": {"this_property": ["r²SCAN single point with band energies, 8 runs (20 atoms, 400 k-points, spin-polarised): from 25 s (bands at 50 k-points) to 78 s (bands at 320 k-points) on 16 vCPUs (AMD EPYC), summing to 7.0 min.", "BoltzTraP2, band interpolation and Boltzmann transport, 4 runs (20 atoms, 28 bands): from 8 s (50 irreducible k-points) to 16 s (644 irreducible k-points) on 4 vCPUs (AMD EPYC), summing to 45 s.", "Together these used 1.9 vCPU-hours."]}}